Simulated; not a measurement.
{"formula": "MgGa2Te4", "space_group": "I-4", "property": "large polarons", "method": {"name": "r²SCAN+rVV10, by Fröhlich's model and Feynman's solution of it, from the band masses, the Born charges and the vibrations at Γ, with the response to a field in r²SCAN", "program": "dft", "known_error": "In our tests on six simple semiconductors and halides, the electrons' coupling lay within 20% of the value that follows from measurements in five (listed by Devreese, arXiv:cond-mat/0004497) and was half of it in CuCl (whose measured phonon we took from memory), and holes, edges of d or f bands and compounds of Pb, Bi or Po weren't tested."}, "notes": ["Spin–orbit coupling is left out. Where an edge is made of the levels of Te, other than s levels, it can change that carrier's mass severalfold, and the other values change with the mass.", "Masses are in electron masses, at the polar phonons' energy from each band edge, and α is the Fröhlich coupling. The model leaves out short-range forces, which can trap a carrier whatever its α.", "Here k is in the reciprocal vectors of the cell that is given.", "The remaining notes are on the crystal's structure and ground state.", "The gap in r²SCAN+rVV10 is typically 20 to 30% too narrow, by our tests.", "With spin–orbit coupling a gap in r²SCAN+rVV10 is usually too narrow, so it needn't be nearer the real one than the gap without."], "values": {"electron_frohlich_coupling": 0.46, "electron_polaron_binding_meV": 12, "electron_polaron_mass_m_e": 0.43, "hole_frohlich_coupling": 0.735, "hole_polaron_binding_meV": 19, "hole_polaron_mass_m_e": 0.93, "mean_longitudinal_polar_phonon_meV": 26}, "structure": {"cell": {"a": 6.17, "c": 11.737}, "sites": [["Mg", "2a", 0, 0, 0], ["Ga", "2b", 0, 0, 0.5], ["Ga", "2c", 0, 0.5, 0.25], ["Te", "8g", 0.2274, 0.2487, 0.6369]], "relaxed_in": "r²SCAN+rVV10", "starting_structure": "a calculated one, made by putting other elements into a structure from the Materials Project or the Crystallography Open Database and relaxing it with the learned potential PET-OMat"}, "ground_state": {"method": "r²SCAN+rVV10", "program": "dft", "energy_above_hull_meV_per_atom": 0, "magnetic_order": "none"}, "notes_on_the_results": {"notes": ["ε∞ is 7.73 and ε₀ is 10.3, and 1/ε∞ − 1/ε₀, as a mean over directions, is 0.0318. The longitudinal polar modes that screen most lie between 12 and 33 meV.", "Electrons, at the zone-boundary point k = (0, 0, 1): the conductivity mass is 0.40, and α uses ⟨√m⟩² = 0.39, over 2 bands. Summed over the polar modes, α is 0.46, and with a mean phonon of 26 meV the length √(ħ/2mω) is 19.4 Å. The polaron is bound by 12.1 meV, and its mass is 0.43.", "Holes, at Γ: the conductivity mass is 0.82, and α uses ⟨√m⟩² = 0.99, over 3 bands. Summed over the polar modes, α is 0.74, and with a mean phonon of 26 meV the length √(ħ/2mω) is 12.2 Å. The polaron is bound by 19.4 meV, and its mass is 0.93. By direction and band, the masses run from about 0.15 to 8.0 or more, so one mass stands for them only roughly.", "Each band within 0.12 eV of an edge is calculated out to 0.4 Å⁻¹ from it, and interpolated smoothly between the calculated directions. The conductivity mass is from the carriers' mean squared speed in those bands, by Boltzmann's weights. Their kT is set to two fifths of the phonons' energy, so that a parabolic band's current would be carried at that energy.", "For the coupling and the range of masses, a band is taken as a parabola in each direction, which understates α and the polaron's mass where it flattens further out. Where it doesn't reach the phonons' energy, the parabola is fitted where it comes nearest to that, and is rough. In the coupling, a split-off band counts by its Boltzmann factor at 300 K, or is left out if it's over 0.04 eV away and flat in some direction. A polaron's mass is the conductivity mass times the factor that Feynman's whole solution gives for the ellipsoid that best fits its band."]}, "run_times": {"this_property": ["r²SCAN+rVV10 finite-difference Γ-point phonons with their ground state (7 atoms, 75 k-points): 3.0 min on 4 vCPUs (Intel Xeon Platinum 8488C).", "r²SCAN DFPT permittivity and Born charges with their ground state (7 atoms, 75 k-points, further k-points of its own for the field's response): 35 s on 4 vCPUs (AMD EPYC 9R45).", "r²SCAN+rVV10 single point with band energies, 4 runs (7 atoms, 4×4×4 k-mesh): from 7 s (bands at 15 k-points) to 23 s (bands at 49 k-points) on 4 vCPUs, summing to 60 s.", "r²SCAN+rVV10 single point with band energies (7 atoms, 4×4×4 k-mesh, bands at 169 k-points): 29 s on 4 vCPUs (Intel Xeon).", "Together these used 20 vCPU-minutes."]}}